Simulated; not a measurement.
{"formula": "PbN2S2", "space_group": "P2_12_12_1", "property": "electric field gradients and quadrupole couplings", "method": {"name": "r²SCAN+rVV10", "program": "dft", "known_error": "In our tests on 74 crystals, 83 quadrupole couplings of various elements lay typically 10% from the measured ones, and within 25% four times in five, though small ones can be far off."}, "notes": ["The gradients are for atoms at rest. Vzz is the tensor's principal value of largest size. A coupling is the size of eQVzz/h, for the isotope's tabulated quadrupole moment Q (Stone, IAEA, INDC(NDS)-0833, 2021). A site's number counts its element's sites in the structure's order.", "Spin–orbit coupling is left out, which can move the gradients at and beside Pb. In our tests it moved some heavy elements' by next to nothing, and Bi's in Bi₂Se₃ by over half.", "We haven't compared a gradient at Pb with measurement, so the known error doesn't cover it."], "caution": "Some of these results are doubtful; see the notes after them.", "values": {"sites": {"Pb": {"Vzz_1e21_V_per_m2": -30.2, "asymmetry": 0.28}, "N1": {"Vzz_1e21_V_per_m2": -3.96, "asymmetry": 0.28, "Vzz_axis": "at 86° to its shortest bond (to S)", "isotope": "14N", "quadrupole_coupling_size_MHz": 1.96, "highest_NQR_line_MHz": 1.61}, "N2": {"Vzz_1e21_V_per_m2": -6.09, "asymmetry": 0.69, "Vzz_axis": "at 59° to its shortest bond (to S)", "isotope": "14N", "quadrupole_coupling_size_MHz": 3.01, "highest_NQR_line_MHz": 2.77}, "S1": {"Vzz_1e21_V_per_m2": 25.2, "asymmetry": 0.1, "isotope": "33S", "quadrupole_coupling_size_MHz": 42.3, "highest_NQR_line_MHz": 21.2}, "S2": {"Vzz_1e21_V_per_m2": -11.4, "asymmetry": 0.86, "isotope": "33S", "quadrupole_coupling_size_MHz": 19.2, "highest_NQR_line_MHz": 10.7}}}, "structure": {"cell": {"a": 4.132, "b": 7.465, "c": 12.718}, "sites": [["Pb", "4a", 0.0993, 0.1359, 0.1191], ["N", "4a", 0.0139, 0.4057, 0.0188], ["N", "4a", 0.1966, 0.4107, 0.6694], ["S", "4a", 0.0562, 0.5995, 0.7267], ["S", "4a", 0.0865, 0.5893, 0.0685]], "relaxed_in": "r²SCAN+rVV10", "starting_structure": "a calculated one from the Materials Project"}, "ground_state": {"method": "r²SCAN+rVV10", "program": "dft", "energy_above_hull_meV_per_atom": 502, "magnetic_order": "none"}, "notes_on_the_results": {"notes": ["By Löwdin's projections, N1's p orbital along the axis of Vzz holds 1.52 electrons, and the two across it 1.32 each on average; N2's p orbital along the axis of Vzz holds 1.55 electrons, and the two across it 1.25 each on average. These counts move charge from anions to cations, so they compare only between sites with like neighbours, and to about 0.03 electron. In our tests such counts followed large changes of a gradient, but not always those of about 10%.", "Where the asymmetry is near 1, Vzz's sign and axis say little.", "The remaining notes are on the crystal's structure and ground state.", "Learned potentials relaxed some other structures of this formula and put them higher, and DFT didn't calculate them, so one may still be lower.", "Spin–orbit coupling narrows the gap in r²SCAN+rVV10 little, if at all. In our tests on such compounds of Pb, Bi or Po, that gap was typically 20 to 30% narrower than HSE06's, which may itself be too wide."]}, "run_times": {"this_property": ["r²SCAN+rVV10 single point with electric field gradients (20 atoms, 135 k-points): 9 s on 16 vCPUs (AMD EPYC).", "r²SCAN+rVV10 single point (20 atoms, 135 k-points): 35 s on 16 vCPUs (Intel Xeon).", "Together these used 12 vCPU-minutes."]}}